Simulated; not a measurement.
{"material": "V₃Sb on AlGaN₂(10-10)", "family": "contacts to nitride semiconductors", "design": {"semiconductor": "AlGaN2", "face": "(10-10)", "contact": "V3Sb"}, "name": "V₃Sb on AlGaN₂(10-10)", "semiconductor": "AlGaN2", "semiconductor_face": "(10-10)", "contact": "V3Sb", "contact_structure": "relaxed from COD 1538993", "contact_space_group": "Pm-3n", "spin": "none, so any magnetic order is left out", "terminating_element": null, "segregated_element": null, "method": "Periodic cells of alternating semiconductor and contact, each with two interfaces and its own orientation of the contact, which takes the strain. The learned potential PET-MAD chose each cell's endings and arrangement. Our DFT code then relaxed all but the semiconductor's middle in r²SCAN (PAW, 480 eV). A barrier joins r²SCAN's Fermi level to the bulk's HSE06 band edges through the electrostatic potential in that middle, with spin–orbit coupling in the valence edge. It is the named face's, and the interface energy is the mean of that face's and the opposite one's. The interface energy is against the bulk semiconductor and the strained contact, whose strain energy is the learned potential's, at the chemical potentials given, which are in the middle of any range that is left free, and against the pure element for any added atoms. That with no reservoir has each cell at the potentials that favour it least, of those that the two crystals allow with the difference between the two mixed elements held as given. A relaxation has settled once its forces are under 0.12 eV/Å and the next step promises under 0.03 eV, or once they are under 0.35 eV/Å and two steps have gained under 0.03 eV.", "check_against_measurements": {"summary": "This method failed its comparison with measurements on such contacts. Against published electron barriers of 13 contacts on GaN and AlN, it was 1.16 eV off (root mean square), though studies of n-type and p-type layers differ by more than that among themselves. Within one study, the difference between two contacts was 1.00 eV off, which is worse than the 0.42 eV of predicting none. AlGaN₂, BN, most compounds and interface energies are unchecked. That comparison came before the search was made to favour stoichiometric faces, and a rerun of most of its cases was still worse than predicting none. The calculated gaps of GaN and AlN are 3.15 and 5.61 eV, against a measured 3.43 (Liu et al., MRS Proceedings) and 6.02 (Physical Review B 82, 075208, 2010). So these values are this method's, and aren't known to be a real contact's.", "properties": {}}, "notes": ["with one cell, the barrier is that of the arrangement found, and another search could give a different one", "this face is nonpolar, but the ordered crystal's two sides differ, so the barrier is one side's, and is rough, as the potential's slope in the semiconductor's middle is followed in a straight line to the face", "every interface is clean and at 0 K; the search lets the outer 3 to 4 Å of each crystal mix, which for a reactive metal can take up most or all of the contact, as that may be only 11 Å thick", "the search is short and can miss the lowest arrangement, and the barriers have no image lowering or band bending", "the k-mesh is shifted to leave out the zone's centre, so states at a band's very edge aren't sampled; a negative barrier means that the Fermi level lies in the band, and its size is rough", "VASP supplied the band edges' small steps from the k-mesh to the true extrema, and the spin–orbit shift", "the two mixed elements' chemical potentials differ as the energies of formation of AlN and GaN do, or as nearly as the contact allows", "in choosing the cells, any more or less N than a stoichiometric face has was priced at whichever end of the semiconductor's range of chemical potentials favours it least", "AlGaN₂ is an ordered crystal, which stands for the alloy with equal parts"], "electron_barrier_eV": 1.21, "hole_barrier_eV": 2.98, "hse06_band_gap_eV": 4.18, "interface_energy_J_per_m2": 1.61, "interface_energy_with_no_reservoir_J_per_m2": 1.72, "values_are": "means over the cells", "cells_without_a_result": 0, "barrier_standard_error_eV": 0.27, "barrier_standard_error_is": "from the 0.27 eV by which such a contact's cells usually scatter", "chemical_potentials_against_the_elements_eV": {"Al": -2.6, "Ga": -0.65, "N": -0.65, "V": -0.19, "Sb": -0.56}, "cells": [{"contact_face": "(100)", "contact_strains_percent": [3.9, -3.8], "area_angstrom2": 48.1, "formula": "Al24Ga26N51Sb12V36", "electron_barrier_eV": 1.21, "hole_barrier_eV": 2.98, "interface_energy_J_per_m2": 1.61, "rough_electron_barrier_at_the_opposite_face_eV": 1.47, "k_mesh": [6, 4, 1], "largest_force_eV_per_angstrom": 0.106, "relaxation_settled": true, "thickest_mixed_layer_angstrom": 0.3, "contact_atoms": 48, "contact_atoms_over_3.6_angstrom_from_the_semiconductors": 33, "structure_from_the_learned_potential": {"lattice_angstrom": [[0.0, 5.098, 0.0], [-9.436, 0.0, 0.0], [-1.931, 2.198, 38.455]], "species": ["V", "V", "V", "Sb", "Sb", "V", "V", "V", "V", "V", "N", "Ga", "Ga", "Ga", "N", "N", "Al", "N", "N", "N", "Al", "Al", "N", "N", "Ga", "Ga", "N", "Ga", "Al", "N", "Al", "N", "Al", "N", "Ga", "N", "Ga", "N", "Ga", "N", "Al", "N", "Al", "N", "Al", "N", "Ga", "N", "Ga", "N", "Ga", "N", "Al", "N", "Al", "N", "Al", "N", "Ga", "N", "Ga", "N", "Ga", "N", "Al", "N", "Al", "N", "Al", "N", "Ga", "N", "Ga", "N", "Ga", "N", "Al", "N", "Al", "N", "Al", "N", "Ga", "N", "Ga", "N", "Ga", "N", "Al", "Al", "Al", "N", "N", "N", "Ga", "N", "N", "Ga", "Ga", "N", "Al", "Al", "N", "N", "N", "Al", "N", "Ga", "V", "N", "N", "Ga", "V", "V", "V", "Sb", "Sb", "V", "V", "V", "V", "V", "V", "Sb", "Sb", "V", "V", "Sb", "Sb", "V", "V", "V", "V", "V", "V", "V", "V", "V", "V", "Sb", "Sb", "V", "V", "Sb", "Sb", "V", "V", "V", "V"], "cartesian_positions_angstrom": [[-8.704, 1.183, -13.907], [-3.869, 1.195, -13.908], [-1.57, 2.429, -13.058], [-3.98, 3.752, -12.88], [-8.594, 3.736, -12.866], [-1.565, 4.923, -12.829], [-6.281, 2.471, -12.713], [-3.144, 1.092, -11.41], [-0.003, 1.097, -11.413], [-6.29, 0.465, -11.394], [-1.575, 0.149, -10.617], [-1.587, 3.167, -10.595], [-7.627, 2.658, -10.43], [-4.914, 2.656, -10.426], [-7.847, 0.578, -10.35], [-4.736, 0.567, -10.349], [-1.572, 5.107, -8.644], [-1.574, 3.219, -8.659], [-7.838, 3.222, -8.612], [-4.744, 3.221, -8.602], [-7.857, 5.103, -8.565], [-4.723, 5.101, -8.561], [-0.016, 0.585, -7.739], [-3.127, 0.584, -7.737], [-0.005, 2.541, -7.749], [-3.14, 2.54, -7.745], [-6.291, 0.583, -7.677], [-6.292, 2.534, -7.664], [-6.29, 0.007, -5.863], [-6.292, 3.218, -5.89], [-3.138, 0.007, -5.891], [-3.145, 3.209, -5.934], [-9.442, 0.007, -5.892], [-9.437, 3.208, -5.937], [-7.864, 2.55, -4.994], [-7.864, 0.584, -4.994], [-4.718, 2.55, -4.994], [-4.718, 0.584, -4.994], [-1.573, 2.55, -4.994], [-1.573, 0.584, -4.994], [-4.718, 0.012, -3.178], [-4.718, 3.217, -3.178], [-1.573, 0.012, -3.178], [-1.573, 3.217, -3.178], [-7.864, 0.012, -3.178], [-7.864, 3.217, -3.178], [-6.291, 2.55, -2.27], [-6.291, 0.584, -2.27], [-3.145, 2.55, -2.27], [-3.145, 0.584, -2.27], [-9.436, 2.55, -2.27], [-9.436, 0.584, -2.27], [-3.145, 0.012, -0.454], [-3.145, 3.217, -0.454], [-9.436, 0.012, -0.454], [-9.436, 3.217, -0.454], [-6.291, 0.012, -0.454], [-6.291, 3.217, -0.454], [-4.718, 2.55, 0.454], [-4.718, 0.584, 0.454], [-1.573, 2.55, 0.454], [-1.573, 0.584, 0.454], [-7.864, 2.55, 0.454], [-7.864, 0.584, 0.454], [-1.573, 0.012, 2.27], [-1.573, 3.217, 2.27], [-7.864, 0.012, 2.27], [-7.864, 3.217, 2.27], [-4.718, 0.012, 2.27], [-4.718, 3.217, 2.27], [-3.145, 2.55, 3.178], [-3.145, 0.584, 3.178], [-9.436, 2.55, 3.178], [-9.436, 0.584, 3.178], [-6.291, 2.55, 3.178], [-6.291, 0.584, 3.178], [-9.436, 0.012, 4.994], [-9.436, 3.217, 4.994], [-6.291, 0.012, 4.994], [-6.291, 3.217, 4.994], [-3.145, 0.012, 4.994], [-3.145, 3.217, 4.994], [-1.572, 2.55, 5.885], [-1.569, 0.587, 5.916], [-7.868, 2.551, 5.888], [-7.869, 0.587, 5.916], [-4.715, 2.55, 5.877], [-4.717, 0.588, 5.907], [-4.712, 5.105, 7.697], [-7.881, 5.108, 7.714], [-1.558, 5.108, 7.714], [-1.576, 3.216, 7.723], [-4.706, 3.214, 7.717], [-7.876, 3.212, 7.735], [-6.284, 2.537, 8.555], [-6.297, 0.581, 8.605], [-3.134, 0.576, 8.621], [-3.133, 2.537, 8.602], [-0.023, 2.545, 8.625], [-0.003, 0.58, 8.682], [-6.304, 5.131, 10.402], [-3.122, 5.128, 10.416], [-6.265, 3.234, 10.431], [-0.023, 3.228, 10.463], [-3.136, 3.206, 10.472], [-0.0, 5.129, 10.516], [-4.725, 0.699, 11.185], [-7.855, 2.523, 11.236], [-4.722, 2.534, 11.262], [-7.818, 0.609, 11.361], [-1.607, 0.609, 11.401], [-1.501, 2.636, 11.568], [-4.75, 0.831, 13.243], [-2.163, 0.71, 13.275], [-7.21, 0.799, 13.373], [-3.612, 3.388, 13.439], [-8.343, 3.397, 13.588], [-1.279, 3.179, 14.548], [-5.931, 3.27, 14.608], [-3.489, 4.559, 15.844], [-8.154, 4.546, 15.977], [-3.463, 2.013, 15.788], [-8.18, 2.018, 15.926], [-5.836, 0.739, 15.762], [-1.074, 0.679, 15.722], [-5.88, 3.282, 16.947], [-1.123, 3.24, 16.95], [-3.495, 3.253, 18.238], [-8.215, 3.254, 18.353], [-7.055, 0.709, 18.239], [-2.329, 0.706, 18.201], [-4.644, 0.706, 18.244], [-9.37, 0.707, 18.247], [-5.831, 3.255, 19.564], [-1.161, 3.248, 19.548], [-3.503, 4.497, 20.699], [-8.22, 4.474, 20.838], [-3.501, 2.008, 20.683], [-8.222, 2.007, 20.798], [-5.86, 0.706, 20.695], [-1.146, 0.701, 20.689], [-5.898, 3.264, 21.939], [-1.098, 3.26, 21.938], [-3.498, 3.207, 23.123], [-8.217, 3.179, 23.364], [-7.06, 0.634, 23.116], [-2.329, 0.672, 23.155], [-4.664, 0.67, 23.15], [-9.378, 0.629, 23.119]]}, "structure_relaxed_in_r2scan": {"lattice_angstrom": [[0.0, 5.098, 0.0], [-9.436, 0.0, 0.0], [-1.899, 2.074, 38.449]], "species": ["V", "V", "V", "Sb", "Sb", "V", "V", "V", "V", "V", "N", "Ga", "Ga", "Ga", "N", "N", "Al", "N", "N", "N", "Al", "Al", "N", "N", "Ga", "Ga", "N", "Ga", "Al", "N", "Al", "N", "Al", "N", "Ga", "N", "Ga", "N", "Ga", "N", "Al", "N", "Al", "N", "Al", "N", "Ga", "N", "Ga", "N", "Ga", "N", "Al", "N", "Al", "N", "Al", "N", "Ga", "N", "Ga", "N", "Ga", "N", "Al", "N", "Al", "N", "Al", "N", "Ga", "N", "Ga", "N", "Ga", "N", "Al", "N", "Al", "N", "Al", "N", "Ga", "N", "Ga", "N", "Ga", "N", "Al", "Al", "Al", "N", "N", "N", "Ga", "N", "N", "Ga", "Ga", "N", "Al", "Al", "N", "N", "N", "Al", "N", "Ga", "V", "N", "N", "Ga", "V", "V", "V", "Sb", "Sb", "V", "V", "V", "V", "V", "V", "Sb", "Sb", "V", "V", "Sb", "Sb", "V", "V", "V", "V", "V", "V", "V", "V", "V", "V", "Sb", "Sb", "V", "V", "Sb", "Sb", "V", "V", "V", "V"], "cartesian_positions_angstrom": [[-8.715, 1.154, -13.922], [-3.885, 1.265, -13.916], [-1.56, 2.412, -13.062], [-3.962, 3.843, -12.973], [-8.588, 3.701, -12.846], [-1.526, 4.955, -12.85], [-6.209, 2.496, -12.715], [-3.21, 1.114, -11.445], [-0.008, 1.093, -11.411], [-6.255, 0.445, -11.396], [-1.602, 0.183, -10.609], [-1.807, 3.154, -10.609], [-7.507, 2.672, -10.456], [-4.82, 2.728, -10.423], [-7.8, 0.617, -10.346], [-4.761, 0.54, -10.327], [-1.574, 5.115, -8.67], [-1.576, 3.226, -8.649], [-7.835, 3.226, -8.631], [-4.746, 3.226, -8.555], [-7.85, 5.109, -8.586], [-4.728, 5.104, -8.548], [-0.011, 0.591, -7.739], [-3.126, 0.59, -7.72], [-0.003, 2.549, -7.777], [-3.135, 2.545, -7.742], [-6.297, 0.594, -7.662], [-6.299, 2.541, -7.668], [-6.293, 0.008, -5.873], [-6.294, 3.219, -5.871], [-3.137, 0.007, -5.904], [-3.144, 3.209, -5.908], [-9.442, 0.009, -5.914], [-9.434, 3.207, -5.93], [-7.864, 2.55, -4.994], [-7.864, 0.584, -4.994], [-4.718, 2.55, -4.994], [-4.718, 0.584, -4.994], [-1.573, 2.55, -4.994], [-1.573, 0.584, -4.994], [-4.718, 0.012, -3.178], [-4.718, 3.217, -3.178], [-1.573, 0.012, -3.178], [-1.573, 3.217, -3.178], [-7.864, 0.012, -3.178], [-7.864, 3.217, -3.178], [-6.291, 2.55, -2.27], [-6.291, 0.584, -2.27], [-3.145, 2.55, -2.27], [-3.145, 0.584, -2.27], [-9.436, 2.55, -2.27], [-9.436, 0.584, -2.27], [-3.145, 0.012, -0.454], [-3.145, 3.217, -0.454], [-9.436, 0.012, -0.454], [-9.436, 3.217, -0.454], [-6.291, 0.012, -0.454], [-6.291, 3.217, -0.454], [-4.718, 2.55, 0.454], [-4.718, 0.584, 0.454], [-1.573, 2.55, 0.454], [-1.573, 0.584, 0.454], [-7.864, 2.55, 0.454], [-7.864, 0.584, 0.454], [-1.573, 0.012, 2.27], [-1.573, 3.217, 2.27], [-7.864, 0.012, 2.27], [-7.864, 3.217, 2.27], [-4.718, 0.012, 2.27], [-4.718, 3.217, 2.27], [-3.145, 2.55, 3.178], [-3.145, 0.584, 3.178], [-9.436, 2.55, 3.178], [-9.436, 0.584, 3.178], [-6.291, 2.55, 3.178], [-6.291, 0.584, 3.178], [-9.436, 0.012, 4.994], [-9.436, 3.217, 4.994], [-6.291, 0.012, 4.994], [-6.291, 3.217, 4.994], [-3.145, 0.012, 4.994], [-3.145, 3.217, 4.994], [-1.574, 2.553, 5.9], [-1.57, 0.591, 5.902], [-7.868, 2.554, 5.9], [-7.868, 0.592, 5.902], [-4.714, 2.553, 5.896], [-4.717, 0.592, 5.896], [-4.712, 5.121, 7.711], [-7.882, 5.126, 7.723], [-1.564, 5.123, 7.723], [-1.58, 3.229, 7.71], [-4.702, 3.226, 7.71], [-7.878, 3.229, 7.718], [-6.285, 2.564, 8.573], [-6.297, 0.609, 8.593], [-3.137, 0.598, 8.613], [-3.132, 2.559, 8.639], [-0.026, 2.568, 8.632], [-0.006, 0.608, 8.656], [-6.317, 5.166, 10.42], [-3.122, 5.148, 10.436], [-6.273, 3.285, 10.392], [-0.025, 3.27, 10.432], [-3.131, 3.242, 10.469], [-0.007, 5.168, 10.52], [-4.726, 0.737, 11.186], [-7.85, 2.575, 11.214], [-4.739, 2.588, 11.306], [-7.832, 0.671, 11.333], [-1.606, 0.648, 11.38], [-1.491, 2.671, 11.587], [-4.722, 0.767, 13.167], [-2.161, 0.69, 13.264], [-7.244, 0.858, 13.39], [-3.627, 3.345, 13.471], [-8.365, 3.458, 13.548], [-1.274, 3.103, 14.484], [-5.952, 3.132, 14.546], [-3.448, 4.47, 15.855], [-8.131, 4.481, 15.957], [-3.448, 1.931, 15.774], [-8.139, 1.961, 15.824], [-5.799, 0.631, 15.719], [-1.051, 0.62, 15.694], [-5.839, 3.185, 16.924], [-1.113, 3.179, 16.92], [-3.468, 3.156, 18.236], [-8.192, 3.15, 18.303], [-7.024, 0.61, 18.205], [-2.294, 0.615, 18.186], [-4.625, 0.612, 18.207], [-9.347, 0.613, 18.213], [-5.816, 3.175, 19.522], [-1.126, 3.17, 19.511], [-3.468, 4.405, 20.689], [-8.191, 4.381, 20.789], [-3.466, 1.925, 20.67], [-8.191, 1.941, 20.752], [-5.83, 0.629, 20.644], [-1.11, 0.623, 20.66], [-5.866, 3.188, 21.892], [-1.07, 3.179, 21.918], [-3.475, 3.095, 23.094], [-8.188, 3.094, 23.336], [-7.024, 0.56, 23.063], [-2.281, 0.573, 23.138], [-4.628, 0.572, 23.088], [-9.359, 0.558, 23.116]]}}], "notes_on_the_results": {"notes": ["the search could add or remove atoms at the chemical potentials given, as if from a reservoir, and the interface energy includes what that gained; had the two crystals been their only source, with pure elements left over or the alloy's proportions shifted, the same cells would give 1.72 J/m², or less if those elements reacted in turn"]}, "run_times": ["structure search with the learned potential PET-MAD (149 atoms): 971 s on 16 vCPUs (AMD EPYC).", "r²SCAN relaxation in our DFT code (149 atoms): 693 s on 16 vCPUs (Intel Xeon).", "r²SCAN single point in our DFT code (149 atoms): 2,294 s on 16 vCPUs (Intel Xeon)."]}